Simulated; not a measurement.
{"formula": "PaPuO4", "space_group": "R-3m", "property": "refractive index and optical absorption", "method": {"name": "r²SCAN by independent particles, moved to HSE06's gap, without excitons, local fields, phonons or spin–orbit coupling", "program": "dft", "known_error": "In our test on PbTe, whose gap spin–orbit coupling nearly closes, this method falsely made it a solar cell of 28% efficiency."}, "notes": ["Spin–orbit coupling, which is left out, splits a partly filled f shell, and may change the gap and this spectrum markedly.", "The onsets share the error of HSE06's gap. In our tests on four magnetic dioxides of actinides, HSE06 missed the measured gap by 0.3 eV on average.", "The remaining notes are on the crystal's structure and ground state.", "Few compounds of Pa have been made, so a missing competing phase is likelier than usual.", "A partly filled 5f shell has several states in r²SCAN, and a calculation can end in one that is up to 0.1 eV per atom above the lowest, with another gap and another ranking of the magnetic orders.", "r²SCAN puts the filled 5f levels of plutonium too high and the empty ones too low, so the real gap may be much wider than r²SCAN's, as it was by 1.5 to 2 eV in our tests of three dioxides.", "The ground state's two gaps alone don't show whether spin–orbit coupling has inverted the bands.", "With spin–orbit coupling a gap in r²SCAN is usually too narrow, unless the bands are inverted, so it needn't be nearer the real one than the gap without.", "r²SCAN can choose the wrong magnetic order, or give one to a crystal that really has none."], "caution": "Some of these results are doubtful; see the notes after them.", "structure": {"cell": {"a": 3.886, "c": 18.689}, "sites": [["Pa", "3a", 0, 0, 0], ["Pu", "3b", 0, 0, 0.5], ["O", "6c", 0, 0, 0.1173], ["O", "6c", 0, 0, 0.3682]], "relaxed_in": "r²SCAN", "starting_structure": "a calculated one from the Alexandria database"}, "values": {"refractive_index_at_long_wavelengths": 2.43, "electronic_permittivity": 5.91, "refractive_index_at_589_nm": 3.07, "refractive_index_at_589_nm_by_polarisation": {"across c": 2.97, "along c": 3.26}, "birefringence_at_long_wavelengths": 0.258, "birefringence_at_589_nm": 0.673, "abbe_number": null, "onset_of_direct_absorption_at_1_per_μm_eV": 2.04, "onset_above_band_gap_eV": 0.03, "onset_of_direct_absorption_at_10_per_μm_eV": 2.18, "direct_absorption_at_589_nm_per_μm": 5.1, "efficiency_of_an_ideal_solar_cell_0.5_μm_thick_by_direct_absorption_percent": 21.4}, "ground_state": {"method": "r²SCAN", "program": "dft", "energy_above_hull_meV_per_atom": 0, "magnetic_order": "antiferromagnetic"}, "notes_on_the_results": {"notes": ["Spin–orbit coupling takes much of r²SCAN's gap, so this spectrum, which lacks it, may be far from the real one.", "Every transition is moved up by 1.49 eV, which makes the least direct gap 2.04 eV, as in HSE06. The band gap in HSE06 is 2.01 eV, and without phonons nothing is absorbed between the two.", "The transition across r²SCAN's least direct gap is weak: its Kane energy 2|p|²/m is 0.02 eV, as a mean over polarisations (0.03 across c and 0.00 along c). No transition at that point up to 3.0 eV higher has a mean Kane energy of 1 eV.", "Some polarisation reaches 1 per μm at 2.04 eV, and at 2.12 eV all of them do, a spread of 0.08 eV. By axis, it is first reached at 2.04 eV across c and 2.07 eV along c.", "Up to 9 eV, the mean ε₂, smoothed by 0.1 eV, has peaks of 4.8 at 2.9 eV, 0.76 at 4.8 eV and 6.1 at 6.2 eV.", "Light of 589 nm lies above the direct gap, so the index there is the real part of a complex one, which we haven't tested and which can change fast with the wavelength. The mean index doesn't rise from 656 nm to 486, where it is 2.75 and 2.71, so it has no Abbe number.", "Sunlight (AM1.5G) offers 14.4 mA/cm² above the band gap of 2.01 eV, of which a film 500 nm thick on a mirror, with no reflection at its front, absorbs 13.6. With only the radiative loss of a perfect absorber with that gap, a film's efficiency would be 21.4%. That is as uncertain as the absorption near the edge.", "The shift exceeds the gap that it corrects, so the strength of the absorption near the edge is uncertain. Where that absorption is strong, the index is uncertain too, even at long wavelengths. In a magnet one shift for all transitions is crude, and those within an ion's own shell, which colour many such crystals, are missing. Its magnetic order, with its orbitals, has less symmetry than the given structure, and so adds to any difference between polarisations. Domains, or warmth, would average that part out. With Pa and Pu, spin–orbit coupling could lower the edge by anything from almost nothing to about 1.2 eV, and no value from this spectrum is corrected for that. If p, d or f levels of Pa and Pu form a band edge, spin–orbit coupling mixes them, which can brighten a weak or forbidden transition, though not one that parity forbids, and can shrink the spread between polarisations. r²SCAN misplaces the f levels of Pa and Pu, so the transitions from or to them are unreliable.", "The order of its spins splits polarisations that the given structure makes alike, so the spread of the onsets is unsure, and the birefringence may owe something to that order.", "The remaining notes are on the crystal's structure and ground state.", "The ground state's moments on plutonium are the spins alone, without the orbital moments that spin–orbit coupling brings. The real moments on plutonium, and their order, may be quite different, or they may vanish.", "In its magnetic order, a distortion strains the crystal by up to 0.4%, which is averaged out in the structure that is given."]}, "run_times": {"this_property": ["HSE06 single point with band energies, 2 runs (12 atoms, 48 k-points, bands at 5 k-points, spin-polarised): 5.0 to 21 min each on 16 vCPUs (Intel Xeon).", "PBEsol+U single point, 2 runs (12 atoms, 16 k-points, spin-polarised): 19 to 32 s each on 4 vCPUs (Intel Xeon).", "PBEsol+U search for the lowest filling of the orbitals (12 atoms, 16 k-points, spin-polarised, light settings): 3.3 min on 4 vCPUs (Intel Xeon).", "r²SCAN single point with independent-particle optics, 2 runs (12 atoms, 256 k-points, spin-polarised): 39 s (1 k-point for the optics, 64 empty bands) and 13 min (84 empty bands, k·p interpolation between the k-points) on 16 vCPUs (Intel Xeon).", "Together these used 11 vCPU-hours."]}}